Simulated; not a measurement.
{"formula": "CeHf3O8", "space_group": "P-1", "property": "point defect", "of": {"defect": "interstitial Ce"}, "method": {"name": "r²SCAN supercell at one k-point, searched from several starting structures in PBEsol, corrected for its size, and set against HSE06's band edges", "program": "VASP 6.6.1, with our DFT code for the band edges and the permittivity, and pydefect 0.10.1 for the correction", "known_error": "This sort of defect wasn't checked systematically, but donors' levels deeper than 0.1 eV were 0.4 eV from measured ones on average, and anion vacancies' 0.6 eV; formation energies were 0.5 eV off for Schottky and Frenkel pairs, nearly all in halides, and a like calculation of neutral oxygen vacancies was 0.8 eV off."}, "notes": ["Charges from +4 to +2 were calculated, in a supercell of 96 atoms whose images lie 10.9 Å apart. There, at one mean-value k-point, away from Γ, VASP relaxed nine defect structures with PBEsol, and then, with r²SCAN, the best at each charge that the defect held. A relaxation stops, often at its first step in the second functional, once it is predicted to gain under 4 meV more in the first or 8 meV in the second, and that gain is counted. One that runs out of steps may have up to 50 meV left. The size correction (after Kumagai and Oba) uses a static permittivity of 20 to 31 by axis.", "The band edges are HSE06's, by our DFT code, 3.9 eV apart. Aligned by the mean electrostatic potential, HSE06's valence-band top lies 0.66 eV below r²SCAN's, and its conduction-band bottom 0.93 eV above r²SCAN's, whose gap is 2.34 eV with the supercell's settings. These values leave out spin–orbit coupling, which narrows the ground state's gap by 0.09 eV. Unless it is said below, a deep level stays put while those edges move, so its depth changes by that edge's shift.", "Each charge's spin was chosen at a k-point that splits degenerate levels, and in PBEsol unless another came close there, so a higher one may be the true one. Only its likeliest places were calculated, so a lower one may have been missed. Only the nearest neighbours are listed, so longer bonds may be left out.", "The remaining notes are on the crystal's structure and ground state.", "The gap in r²SCAN is typically 20 to 30% too narrow, by our tests."], "caution": "Some of these results are doubtful; see the notes after them.", "values": {"stable_charges": null, "transition_levels": null, "formation_energy_with_fermi_level_at_valence_band_top_eV": null, "formation_energy_with_fermi_level_in_mid_gap_eV": null}, "structure": {"cell": {"a": 5.239, "b": 5.429, "c": 10.404, "alpha": 89.47, "beta": 88.98, "gamma": 82.34}, "sites": [["Ce", "2i", 0.2369, 0.2131, 0.2633], ["Hf", "2i", 0.2225, 0.7101, 0.4822], ["Hf", "2i", 0.2289, 0.2222, 0.7698], ["Hf", "2i", 0.2333, 0.7095, 0.9865], ["O", "2i", 0.0119, 0.4838, 0.1216], ["O", "2i", 0.0455, 0.9601, 0.1212], ["O", "2i", 0.0505, 0.465, 0.6238], ["O", "2i", 0.065, 0.9808, 0.6203], ["O", "2i", 0.4281, 0.9067, 0.8629], ["O", "2i", 0.4434, 0.8539, 0.3464], ["O", "2i", 0.4483, 0.3687, 0.4094], ["O", "2i", 0.4683, 0.3985, 0.8906]], "relaxed_in": "r²SCAN", "starting_structure": "an ordered model of a disordered alloy, made by putting other elements into a structure from the Materials Project or the Crystallography Open Database and relaxing it with the learned potential PET-OMat"}, "ground_state": {"method": "r²SCAN", "program": "our DFT code", "energy_above_hull_meV_per_atom": 62, "magnetic_order": "none"}, "notes_on_the_results": {"notes": ["The defect's levels aren't settled, since at a charge of +2 a run didn't finish or didn't settle.", "The study goes on without counting those runs of the defect, so none of the numbers below is settled. That leaves no calculated state at a charge of +2, though one there may be stable. It may lie far lower, so any formation energy below may be far too high, and any charge beyond those that were calculated is a guess. As the Fermi level rises through the gap, the defect's charge goes from +4 to +3, then +2, then +1, then 0. (+4/+3) lies 2.36 eV above the valence-band top and 1.56 eV below the conduction-band bottom. (+3/+2) isn't settled: at a charge of +2, a state that holds its electron may be missing. (+2/+1) isn't settled: at a charge of +2, a state that holds its electron may be missing. (+1/0) isn't settled: at a charge of +1, a further electron may well be held like the one before it, but this method can't show by how much. It isn't known whether the defect can turn negative.", "At a charge of +4, it has 7 O at 2.11 to 2.54 Å. At a charge of +3, with one unpaired electron and 81% of the atoms' spin on three Ce, it has 7 O at 2.10 to 2.56 Å.", "Formation energy, not settled: 2.22 eV with the Fermi level in mid-gap (−5.62 eV at the valence-band top and 7.96 eV or less at the conduction-band bottom), under the conditions of growth that favour the defect most, with a chemical potential, counted from the element at 0 K, of −4.89 eV for Ce, in equilibrium with solid CeO₂ from the Materials Project, solid HfO₂ from the Materials Project and solid Ce₂Hf₂O₇ (structure by analogy). Under the conditions that favour it least, it costs 4.06 eV more. Where the energy is below zero, the defect would form until it had moved the Fermi level. These energies put the crystal 62 meV per atom above its competing phases of other formulas, so it is taken as level with them, which narrows the chemical potentials' range or fixes them.", "At a charge of +3 the defect can capture a hole from the valence-band top, which frees 2.36 eV. Its luminescence isn't settled, since its levels aren't, so these numbers are only for information. The atoms then move, by 1.0 amu^½ Å in mass-weighted distance, and give 0.39 eV to phonons, so the emission peaks at 1.98 eV. Of that relaxation, 0.26 eV is the correction for the cell's size, mostly for the ions' polarisation beyond it. The motion and its forces are only those within the cell. By the forces that set off that motion, the phonons' mean energy is 68 meV, and so the Huang–Rhys factor is 5.7. That makes the band 0.38 eV wide at half its height in the cold, and 0.41 eV at 300 K. The two states' parabolas cross 2.5 eV up, which is the classical barrier to capture without light. Any error in HSE06's gap passes into these energies.", "At a charge of +2 at least one starting structure didn't settle, or rearranged the whole cell, and is left out. Where Ce has a partly filled d or f shell, its levels are less sure, since r²SCAN misplaces such a shell. Much of the conduction-band bottom lies on Ce, whose 4f levels r²SCAN misplaces, so the defect's levels are less sure than usual."]}, "run_times": {"this_property": ["Our DFT code, r²SCAN single point (24 atoms, 40 k-points): 22 s on 4 vCPUs (AMD EPYC 9R45).", "Our DFT code, HSE06 single point with band energies (24 atoms, 50 k-points, bands at 3 k-points): 9.1 min on 16 vCPUs (AMD EPYC).", "Our DFT code, r²SCAN single point with band energies (24 atoms, 64 k-points, bands at 4 k-points): 18 s on 16 vCPUs (AMD EPYC).", "Our DFT code, r²SCAN DFPT Γ-point phonons, permittivity and Born charges with their ground state (24 atoms, 50 k-points, 72-point k-mesh for the field's response in a reduced basis): 28 min on 16 vCPUs (AMD EPYC).", "pydefect, finite-size charge corrections, 11 runs: 2 to 3 s each on 4 vCPUs, summing to 29 s.", "Its runs, timed or not, include those on the perfect crystal, and any on an element, but not those behind its hull of competing phases."]}}